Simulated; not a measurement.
{"formula": "TlSc(SeO4)2", "space_group": "C2/m", "property": "refractive index and optical absorption", "method": {"name": "r²SCAN by independent particles, moved to HSE06's gap, without excitons, local fields, phonons or spin–orbit coupling", "program": "dft", "known_error": "In our tests on 54 crystals with direct gaps over 1.2 eV, it missed the refractive index measured below the gap by 3% on average, while Abbe numbers were about a quarter too high, and absorption near the edge was often only half the measured."}, "notes": ["If p, d or f levels of Tl form a band edge, spin–orbit coupling mixes them, which can brighten a weak or forbidden transition, though not one that parity forbids, and can shrink the spread between polarisations.", "Coordinates of k are in the reciprocal axes of the conventional cell.", "The remaining notes are on the crystal's structure and ground state.", "The gap in r²SCAN is typically 20 to 30% too narrow, by our tests."], "structure": {"cell": {"a": 8.709, "b": 5.572, "c": 8.301, "beta": 94.68}, "sites": [["Tl", "2a", 0, 0, 0], ["Sc", "2c", 0, 0, 0.5], ["Se", "4i", 0.3717, 0, 0.7049], ["O", "4i", 0.2346, 0, 0.5566], ["O", "4i", 0.3119, 0, 0.8841], ["O", "8j", 0.0195, 0.2607, 0.3188]], "relaxed_in": "r²SCAN", "starting_structure": "a calculated one from the Alexandria database"}, "values": {"refractive_index_at_long_wavelengths": 1.76, "electronic_permittivity": 3.1, "refractive_index_at_589_nm": 1.79, "refractive_index_at_589_nm_by_polarisation": {"along b": 1.77, "nearly perpendicular to the bc plane": 1.78, "at 4° from c": 1.81}, "birefringence_at_long_wavelengths": 0.036, "birefringence_at_589_nm": 0.037, "abbe_number": 38, "onset_of_direct_absorption_at_1_per_μm_eV": 5.35, "onset_above_band_gap_eV": 0.25, "onset_of_direct_absorption_at_10_per_μm_eV": 6.17, "direct_absorption_at_589_nm_per_μm": 0, "efficiency_of_an_ideal_solar_cell_0.5_μm_thick_by_direct_absorption_percent": 0.0}, "ground_state": {"method": "r²SCAN", "program": "dft", "energy_above_hull_meV_per_atom": 0, "magnetic_order": "none"}, "notes_on_the_results": {"notes": ["Every transition is moved up by 1.05 eV, which makes the least direct gap 5.27 eV, as in HSE06. The band gap in HSE06 is 5.10 eV, and without phonons nothing is absorbed between the two.", "The transition across r²SCAN's least direct gap, at the zone-boundary point k = (1, 0, −0.5), is weak: its Kane energy 2|p|²/m is 0.37 eV, as a mean over polarisations. The first transition at that point whose mean Kane energy is 1 eV or more lies 1.44 eV higher.", "Some polarisation reaches 1 per μm at 5.28 eV, and at 5.61 eV all of them do, a spread of 0.33 eV. The first polarisation lies at 19° from a and the last along c, 75° apart.", "Up to 12 eV, the mean ε₂, smoothed by 0.1 eV, has peaks of 3.6 at 7.1 eV, 3.7 at 7.6 eV, 4.2 at 8.2 eV and 3.3 at 10.7 eV.", "The onsets share the error of HSE06's gap. In our tests on crystals other than halides to which it gave 4 to 6 eV, HSE06 missed 14 measured band gaps by 0.4 eV on average, nearly always too narrow, and 28 edges of absorption by as much, either way."]}, "run_times": {"this_property": ["HSE06 single point with band energies (12 atoms, 30 k-points, bands at 6 k-points): 33 s on 16 vCPUs (Intel Xeon).", "r²SCAN single point with independent-particle optics (12 atoms, 96 k-points, 48-point k-mesh for the optics, 99 bands, k·p interpolation between the k-points): 51 s on 4 vCPUs (Intel Xeon).", "r²SCAN single point with independent-particle optics (12 atoms, 96 k-points, 1 k-point for the optics, 28 empty bands): 24 s on 4 vCPUs (Intel Xeon).", "Together these used 14 vCPU-minutes."]}}